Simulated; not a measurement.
{"formula": "Cr3AlB4", "space_group": "Pmmm", "property": "surface energy and work function", "of": {"face": "(0 1 0)", "terminations": ["Cr2B2, with CrAlB2 at 1.47 Å beneath it as cut", "CrAlB2, with Cr2B2 at 1.47 Å beneath it as cut"]}, "method": {"name": "r²SCAN on a slab", "program": "dft", "known_error": "In our r²SCAN tests on four faces of Fe and Ni, work functions were 0.25 to 1.0 eV too low, and Fe's mean surface energy matched measurement; other magnets' are untested."}, "notes": ["Those differ slightly, which adds to the error of any difference between the runs, and can by itself fail a check.", "The slab was started in the crystal's magnetic order, and no other was tried at the face.", "The surface stress is rough: in our test on one face of a metal, it went from 0.8 to 1.9 N/m with the mesh and the thickness.", "The moments are sizes, for each element's outermost atoms, however deep those lie. Each is within a sphere whose radius is about 0.4 of its atom's shortest bond, so a change in that bond at the face changes the value by that alone.", "The cut breaks 33.5 Cr–B (2.17 to 2.24 Å), 20.9 Cr–Cr (2.80 to 2.92 Å), 16.7 Cr–Al (2.64 Å) and 8.4 B–B (1.73 Å) bonds per nm², for the two new faces together.", "The slab's two sides differ, so its energy and stress are their means, and any pair of numbers is in the order of the terminations.", "The slab is bare and stoichiometric. A learned potential (PET-OMat) chose its cut and starting positions, from which r²SCAN relaxed it, with its middle held. A reconstruction may have been missed, and no other thickness was tried.", "The remaining notes are on the crystal's structure and ground state.", "r²SCAN can give a metal moments that are too large, or that the real one lacks, and can choose the wrong order."], "caution": "The crystal's structure or ground state is in some doubt; see the notes after the results.", "structure": {"cell": {"a": 2.971, "b": 2.923, "c": 8.041}, "sites": [["Cr", "1a", 0, 0, 0], ["Cr", "2r", 0, 0.5, 0.2988], ["Al", "1d", 0.5, 0, 0.5], ["B", "2s", 0.5, 0, 0.2226], ["B", "2t", 0.5, 0.5, 0.1075]], "relaxed_in": "r²SCAN", "starting_structure": "a measured one from the Crystallography Open Database", "slab": {"atoms": 64, "thickness_A": 11.7, "surface_cell": {"a": 2.97, "b": 16.08, "gamma": 90.0}}}, "values": {"mean_surface_energy_J_per_m2": 3.16, "work_function_eV": [4.84, 4.61], "mean_tensile_surface_stress_averaged_over_directions_N_per_m": 3.0, "outer_atoms_move_out_from_slab_middle_A": [{"B": 0.03, "Cr": 0.04}, {"Al": -0.13, "B": 0.03, "Cr": -0.07}], "moment_within_spheres_of_topmost_atoms_μB": [{"Cr": 2.65}, {"Cr": 2.0}], "their_moment_within_spheres_in_the_crystal_μB": [{"Cr": 0.76}, {"Cr": 1.53}]}, "ground_state": {"method": "r²SCAN", "program": "dft", "energy_above_hull_meV_per_atom": 0, "magnetic_order": "antiferromagnetic", "kind_of_order_is_decided_in_this_method": false}, "notes_on_the_results": {"notes": ["Another cut of this face gives 3.14 J/m², as the mean of its two sides.", "The remaining notes are on the crystal's structure and ground state.", "The magnetic order is undecided, since the lowest states are too close to rank with confidence.", "In its magnetic order, a distortion shifts atoms by up to 0.02 Å, which is averaged out in the structure that is given."]}, "run_times": {"this_property": ["The learned potential PET-OMat, first guess at the structure, which DFT may not use (16 atoms): 9 s on 4 vCPUs (AMD EPYC).", "The learned potential PET-OMat, screening and relaxations of candidate slabs, 3 runs (at most 96 atoms): from 58 s (1 face) to 4.3 min (12 faces) on 16 vCPUs, summing to 6.4 min.", "r²SCAN relaxation in a fixed cell, 3 runs (spin-polarised, cell with vacuum): from 91 s to 96 s (both of those: 64 atoms, 39 k-points, 5 steps) on 16 vCPUs (AMD EPYC), summing to 4.7 min.", "r²SCAN single point, 8 runs (spin-polarised): from 40 s (16 atoms, 1,710 k-points) to 4.3 min (64 atoms, 95 k-points, cell with vacuum) on 16 vCPUs, summing to 17 min.", "r²SCAN relaxation in a fixed cell, with its SCF unconverged (64 atoms, 52 k-points, spin-polarised, cell with vacuum): 35 min on 16 vCPUs (AMD EPYC).", "r²SCAN relaxation in a fixed cell (64 atoms, 52 k-points, spin-polarised, cell with vacuum, 7 steps): 73 min on 32 vCPUs (AMD EPYC).", "r²SCAN relaxation in a fixed cell (64 atoms, 49 k-points, spin-polarised, cell with vacuum, 7 steps): 68 min on 16 vCPUs (AMD EPYC).", "r²SCAN single point (64 atoms, 76 k-points, spin-polarised, cell with vacuum): 24 min on 16 vCPUs (AMD EPYC).", "Together these used 80 vCPU-hours.", "These runs were for 5 cuts of its faces together."]}}